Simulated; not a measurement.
{"formula": "Y6Mg23Ga", "space_group": "Fm-3m", "property": "electric field gradients and quadrupole couplings", "method": {"name": "r²SCAN", "program": "dft", "known_error": "In our tests on 74 crystals, 83 quadrupole couplings of various elements lay typically 10% from the measured ones, and within 25% four times in five, though small ones can be far off."}, "notes": ["The gradients are for atoms at rest. Vzz is the tensor's principal value of largest size. A coupling is the size of eQVzz/h, for the isotope's tabulated quadrupole moment Q (Stone, IAEA, INDC(NDS)-0833, 2021). A site's number counts its element's sites in the structure's order."], "caution": "Some of these results are doubtful; see the notes after them.", "structure": {"cell": {"a": 14.318}, "sites": [["Y", "24e", 0.298, 0, 0], ["Mg", "4a", 0, 0, 0], ["Mg", "24d", 0, 0.25, 0.25], ["Mg", "32f", 0.1215, 0.1215, 0.1215], ["Mg", "32f", 0.3319, 0.3319, 0.3319], ["Ga", "4b", 0.5, 0.5, 0.5]], "relaxed_in": "r²SCAN", "starting_structure": "a guess, made by putting other elements into another crystal's structure, and relaxing or resizing it with learned potentials"}, "values": {"sites": {"Y": {"Vzz_1e21_V_per_m2": -1.06, "asymmetry": 0.0}, "Mg1": {"Vzz_1e21_V_per_m2": 0.0}, "Mg2": {"Vzz_1e21_V_per_m2": -0.79, "asymmetry": 0.08, "Vzz_axis": "along ⟨110⟩", "isotope": "25Mg", "quadrupole_coupling_size_MHz": 3.81, "highest_NQR_line_MHz": 1.14}, "Mg3": {"Vzz_1e21_V_per_m2": -0.01}, "Mg4": {"Vzz_1e21_V_per_m2": 0.39, "asymmetry": 0.0, "Vzz_axis": "along ⟨111⟩", "isotope": "25Mg", "quadrupole_coupling_size_MHz": 1.88, "highest_NQR_line_MHz": 0.563}, "Ga": {"Vzz_1e21_V_per_m2": 0.0}}}, "ground_state": {"method": "r²SCAN", "program": "dft", "energy_above_hull_meV_per_atom": 0, "magnetic_order": "none"}, "notes_on_the_results": {"notes": ["At Y, a coarser mesh of k-points may change the gradient by up to a quarter, or by 0.04 × 10²¹ V/m² where it is small.", "At Mg3 the asymmetry comes out as 0.00, with Vzz along ⟨111⟩ (towards a neighbouring Mg), and 25Mg's coupling and highest NQR line as 0.061 and 0.018 MHz. Only Vzz is given as a value, and it shows only that the gradient is near zero, since in a metal so small a one may be mostly the k-mesh's noise."]}, "run_times": {"this_property": ["r²SCAN single point with electric field gradients (30 atoms, 5×5×5 k-mesh): 9 s on 16 vCPUs (Intel Xeon).", "r²SCAN single point with electric field gradients (30 atoms, 4×4×4 k-mesh): 35 s on 4 vCPUs (Intel Xeon).", "Together these used 4.7 vCPU-minutes."]}}